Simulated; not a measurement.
{"film": "amorphous In–Ga–Zn oxide (In:Ga:Zn = 2:1:1)", "defect": "one added H", "method": "Plane-wave PAW DFT in VASP 6.6.1, with the potentials In_d, Ga_d_GW, Zn, O and H, at 450 eV, in a periodic amorphous cell of about 72 metal atoms, made self-consistent at the one k-point (¼, ¼, ¼). Each run begins with a rough one in PBEsol, which in a charged cell gives a BRMIX warning, as it starts from neutral atoms. Every run is a single point at a structure that r²SCAN relaxed in our DFT code, in a cell that a learned potential had quenched. A defect's structure is a minimum from a search about one site. It needn't be the lowest there, nor its charge the stable one. The cell has one defect for about 100 O, and a uniform background cancels any charge. Its O are matched to the perfect film's by the least movement, which also names any vacant site, and a distance from the defect is from the nearest of that site and its H. r²SCAN and LAK are meta-GGAs, and HSE06 is a screened hybrid. A shift is a core electron's binding energy, as XPS sees it, less its element's mean in the perfect cell. An initial-state shift has no hole, and is that of the depth of r²SCAN's 1s level, for the metals too. A shift with the hole comes from the cost in total energy of taking an electron from one atom's O 1s, In 3d, Ga 2p or Zn 2p shell and out of the cell, while the valence electrons relax, without spin, and the atoms and the other core electrons are held. That cost less the 1s level's depth is set against its mean over eight O, or two atoms of that metal, drawn at random from the perfect cell, and the difference is added to the initial-state shift. A defect's cell is aligned with the perfect one on the levels of the half of the atoms that lie furthest from the defect. The atoms described are any hydroxyl's O, the nearest metal to any H on metal and, where electrons are trapped, the nearby metal or pair of metals whose spheres gain most s electrons in r²SCAN. Beside an H, those must also match the metals that hold the electrons in our DFT code. If that leaves no O or no metal, the most changed one is added, which is that within 4 Å whose 1s level the defect moves most, up or down. In, Ga and Zn count as bonded to O within 2.65, 2.35 and 2.5 Å, and to H within 2.45, 2.2 and 2.25, and H to O within 1.3.", "film's_making": "The film is modelled by 8 cubic, periodic and stoichiometric cells of 171 atoms, with no surface and no hydrogen of their own. A learned potential cooled each from a melt, at 10 K/ps from 1,900 to 700 K, at no pressure. r²SCAN relaxed the cells to zero pressure, though a cube keeps a shear stress of about 1 GPa, and aged them: it put a vacancy (neutral, and +2) or a proton at each O, or a hydride beside each metal atom, relaxed, undid that and relaxed again, and kept any form that was over 0.04 eV lower with no O–O or metal–metal bond. A wider search can still find lower ones. A sputtered or ALD film isn't made so, and its structure may differ.", "known_errors": "An initial-state shift can have the wrong sign beside a defect: in our first 450 or so defects, r²SCAN's hole added 0.4 to 1.0 eV at a hydroxyl, and took 0.3 to 1.0 eV from a metal with trapped electrons, 0.2 ± 0.1 from a hydride's metal and 0.1 ± 0.2 from an O beside a vacancy. Beside a charged defect that was alone, with no free carriers, the shifts would be roughly 0.2 eV higher for each positive charge and lower for each negative one, which can be 100% of them, and that isn't added. The few drawn atoms leave the zero of the shifts with a hole unsure by about 0.04 eV, or 8% of a shift of 0.5 eV. In five defects' cells, a cutoff of 600 eV or four k-points moved r²SCAN's shifts by at most 0.01 eV, or 2% of their mean size. Between gases, such shifts were within about 5% of those of PySCF with all electrons, though each metal had only two or three gases. No larger cell was tried, and no second code has repeated a film.", "lab_check": "Against hydroxyls' measured O 1s shifts in eight crystalline hydroxides and oxyhydroxides, r²SCAN's were 14% (0.16 eV) off on average, mostly too small, which passes our bar of 25%. LAK's and HSE06's were 12% off. In amorphous InGaZnO₄, ZnGa₂O₄ and ZnAl₂O₄, seven separations of O 1s from a metal's line, less the same in that metal's own oxide, were 92% (0.23 eV) off in r²SCAN, which misses that bar, though the sources themselves scatter by 0.1 to 0.3 eV. The shifts of metal–metal bonds in GaSe and InSe had the right sign and were 33% too small, but are too few for a test. No shift at a vacancy or a hydride was checked.", "series": "XPS shifts: added H atoms in amorphous In–Ga–Zn oxide (In:Ga:Zn = 2:1:1)", "cell": {"name": "cell 3, site 115", "atoms_with_no_defect": "In36 Ga18 Zn18 O99", "side_Å": 13.0, "film's_density_g/cm³": 6.1}, "charge": "−1", "hydrogen_is": "H on metal", "atoms_within_4_Å_of_the_defect_or_described_below,_by_their_numbers_in_this_cell,_xyz_in_Å": "H 171: 0.00 0.00 0.00; Ga 40: -1.72 0.58 -0.54; In 6: 0.49 -1.94 -0.22; O 104: -2.04 -1.28 -0.23; Zn 58: 0.36 1.90 1.57; O 87: -1.36 1.95 0.76; O 151: 1.64 -0.91 -1.74; O 113: -1.25 1.06 -2.27; O 100: 0.24 -1.96 2.07; O 115: 2.24 1.37 1.35; O 111: 2.54 -1.36 0.73; In 3: 2.94 0.43 -0.51; In 13: 1.88 -0.46 2.44; In 17: 0.76 0.67 -2.97; O 157: 1.99 1.84 -1.66; O 154: 0.19 0.66 3.18; O 95: -0.56 -2.84 -1.87; In 27: -1.21 -1.01 3.32; O 97: -2.80 -0.06 2.40; Ga 48: -2.28 -2.34 -1.74; O 121: -3.63 0.86 -0.27", "about_this_form": ["This form came from a search for H on metal, which usually isn't the lowest at this charge: in r²SCAN a hydroxyl beside a metal–metal bond is often lower."], "atoms": [{"line": "O 1s of atom 104", "is": "the most changed O within 4 Å", "neighbours_(and_how_many_O_each_metal_has)": "Ga at 1.86 Å (4 O), Ga at 1.92 Å (4 O), In at 2.12 Å (6 O), In at 2.62 Å (6 O)", "from_the_defect_Å": 2.42, "in_the_perfect_film": "Ga at 1.88 Å (4 O), Ga at 1.91 Å (4 O), In at 2.31 Å (6 O), In at 2.47 Å (6 O)", "moved_from_there_Å": 0.29, "initial-state_shift_in_r²SCAN_eV": 0.18, "of_which_the_change_from_the_perfect_film_eV": -0.57, "shift_with_the_hole_eV": {"r²SCAN": 0.39, "LAK": 0.39, "HSE06": 0.39}}, {"line": "Ga 2p of atom 40", "is": "the nearest metal to an H on metal", "neighbours": "O at 1.85, 1.92, 1.92 and 1.95 Å; H at 1.90 Å; nearest metal In at 2.99 Å", "from_the_defect_Å": 1.9, "in_the_perfect_film": "O at 1.83, 1.85, 1.87 and 1.88 Å; nearest metal In at 2.95 Å", "moved_from_there_Å": 0.31, "initial-state_shift_in_r²SCAN_eV": 0.28, "of_which_the_change_from_the_perfect_film_eV": -0.18, "shift_with_the_hole_eV": {"r²SCAN": 0.07, "LAK": 0.09, "HSE06": 0.08}}], "other_atoms_within_4_Å": {"columns": "the atom (and its neighbours), its distance from the defect in Å, its initial-state shift in r²SCAN, and the change in that from the perfect film, in eV", "rows": ["In 6 (6 O and 1 H, was 6 O) 2.01 -0.01 -0.22", "Zn 58 (4 O) 2.49 0.10 -0.12", "O 87 (In2GaZn) 2.50 0.57 -0.16", "O 151 (In4) 2.56 -0.50 -0.32", "O 113 (InGaZn, was InGa2Zn) 2.80 -0.01 -0.41", "O 100 (In4) 2.86 0.17 -0.12", "O 115 (In3Zn) 2.96 -0.10 -0.06", "O 111 (In3Ga) 2.97 -0.23 -0.04", "In 3 (6 O) 3.02 -0.38 -0.02", "In 13 (5 O) 3.12 0.20 -0.07", "In 17 (6 O) 3.14 -0.66 -0.07", "O 157 (In3) 3.18 -0.60 -0.05", "O 154 (In2Zn2) 3.26 0.59 -0.09", "O 95 (InGaZn) 3.45 -0.37 -0.15", "In 27 (5 O) 3.68 0.17 -0.05", "O 97 (In3) 3.69 -0.16 -0.11", "Ga 48 (4 O) 3.70 -0.17 -0.30", "O 121 (In2Ga) 3.74 -0.21 -0.43"]}, "initial-state_shifts_in_r²SCAN_of_the_cell's_99_O": {"mean_change_from_the_perfect_film_of_the_12_within_4_Å_eV": -0.21, "greatest_eV": {"here": 0.93, "at_the_same_sites_in_the_perfect_film": 0.96}, "number_over_+0.8_eV": {"here": 1, "at_the_same_sites_in_the_perfect_film": 1}}, "rough_addition_to_the_shifts_beside_the_defect_if_it_were_alone,_with_no_background_or_free_carriers,_as_a_point_charge_in_the_film's_calculated_static_permittivity_eV": -0.19, "mean_seconds_for_one_hole_on_16_vCPUs,_with_the_last_two_starting_from_r²SCAN's_orbitals": {"the start in PBEsol": 339, "r²SCAN": 554, "LAK": 720, "HSE06": 3586}, "run_times": ["r²SCAN ground state, with core levels and field gradients, in VASP, 2 runs (171 to 172 atoms): 623 to 893 s each on 16 vCPUs (AMD EPYC, Intel Xeon).", "single points with a core hole in r²SCAN, then LAK, then HSE06, in VASP, 2 runs (172 atoms): 4,745 to 5,658 s each on 16 vCPUs (AMD EPYC).", "LAK ground state, with core levels and field gradients, in VASP (172 atoms): 925 s on 16 vCPUs (AMD EPYC).", "HSE06 ground state, with core levels and field gradients, in VASP (172 atoms): 3,990 s on 16 vCPUs (Intel Xeon)."]}